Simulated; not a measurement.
{"formula": "HoPdBi", "space_group": "F-43m", "property": "point defect", "of": {"defect": "interstitial H"}, "method": {"name": "r²SCAN supercell at one k-point, searched from several starting structures in PBEsol, corrected for its size, and set against HSE06's band edges", "program": "VASP 6.6.1, with our DFT code for the band edges and the permittivity, and pydefect 0.10.1 for the correction", "known_error": "Hydrogen's levels were 0.07 eV from measured ones on average in eight semiconductors; formation energies were 0.5 eV off for Schottky and Frenkel pairs, nearly all in halides, and a like calculation of neutral oxygen vacancies was 0.8 eV off; those tests had no host whose gap r²SCAN closes."}, "notes": ["This method can miss carriers that trap themselves on low-spin Co in its oxides, so it may miss one on Pd here, and a shallow level may in truth be deep.", "H₂ is taken as no richer than at 1000 K and 1 bar, and all else is at 0 K.", "The remaining notes are on the crystal's structure and ground state.", "Ho is calculated as trivalent, with its 4f electrons held in the core, so their moment and levels are left out. Its PAW file is pslibrary's, regenerated with an added f projector that was set by agreement with VASP.", "The ground state's values with spin–orbit coupling are our DFT code's without it, plus the changes that VASP finds in r²SCAN, since our DFT code can't add it with our PAW files that hold 4f electrons in the core."], "caution": "Some of these results are doubtful; see the notes after them.", "values": {"host_band_gap_eV": 0.14, "stable_charges": [0, -1], "transition_levels": [{"charges": "0/-1", "above_valence_band_eV": 0.01, "below_conduction_band_eV": 0.13, "kind": "shallow acceptor"}], "formation_energy_with_fermi_level_at_valence_band_top_eV": {"+1": 1.75, "0": 1.51, "-1": 1.52}, "formation_energy_with_fermi_level_in_mid_gap_eV": 1.45, "growth_for_these_energies": {"favours_the_defect": "most", "chemical_potentials_from_elements_at_0_K_eV": {"H": -0.71}, "in_equilibrium_with": ["H₂ gas at 1000 K and 1 bar"]}}, "structure": {"cell": {"a": 6.65}, "sites": [["Ho", "4a", 0, 0, 0], ["Pd", "4c", 0.25, 0.25, 0.25], ["Bi", "4b", 0.5, 0.5, 0.5]], "relaxed_in": "r²SCAN", "starting_structure": "a calculated one from the Materials Project"}, "ground_state": {"method": "r²SCAN", "program": "our DFT code", "energy_above_hull_meV_per_atom": 0, "magnetic_order_without_4f_moments": "none"}, "notes_on_the_results": {"notes": ["Charges from +1 to −1 were calculated, in a supercell of 48 atoms whose images lie 11.5 Å apart. There, at one mean-value k-point, away from Γ, VASP relaxed eleven defect structures with PBEsol, and then, with r²SCAN, the best at each charge that the defect held. A relaxation stops, often at its first step in the second functional, once it is predicted to gain under 4 meV more in the first or 8 meV in the second, and that gain is counted. One that runs out of steps may have up to 50 meV left. The size correction (after Kumagai and Oba) uses a static permittivity of 20, from our DFT code's perturbation theory with r²SCAN. That functional gives this crystal next to no gap, so the permittivity is a rough one, from a coarse k-mesh that avoids the points of high symmetry.", "Aligned by the mean electrostatic potential, HSE06's valence-band top lies 0.09 eV below r²SCAN's, and its conduction-band bottom 0.05 eV above r²SCAN's, whose gap is 0.00 eV with the supercell's settings. Since its bands meet or nearly do, r²SCAN's edges needn't be the same states as HSE06's, so whatever rests on them is rough. Spin–orbit coupling is left out, and may narrow that gap by up to about 1 eV. The 4f electrons of Ho are held in the core, so any band edge, level or trapping that they would bring is left out. Unless it is said below, a deep level stays put while those edges move, so its depth changes by that edge's shift.", "The level (0/−1) is shallow: no deeper state of its hole was found by a search that began in PBEsol, and a hydrogen-like model with a calculated band mass of 0.24 free-electron masses binds it by under 0.01 eV. No positive state was found to be stable in the gap (though the crossing (+1/−1) lies only 0.11 eV inside the valence band).", "At a charge of −1, it has 4 Ho at 2.63 to 2.73 Å and 4 Bi at 2.93 to 3.00 Å.", "At a charge of +1 it or the atoms near it can rearrange, but the best such structure that was found misses being stable by 0.23 eV where it comes nearest: it has 1 Pd at 1.67 Å.", "Only its likeliest places were calculated, so a lower one may have been missed. With so narrow a gap in r²SCAN the bands are far from parabolic, so the band mass is rough, and so is a shallow level's depth. Only the nearest neighbours are listed, so longer bonds may be left out.", "The remaining notes are on the crystal's structure and ground state.", "The ground state's bands, in r²SCAN, touch or overlap only slightly, and that functional can close a real gap."]}, "run_times": {"this_property": ["Our DFT code, r²SCAN single point, 2 runs (3 atoms): 5 s (5×5×5 k-mesh) and 10 s (14×14×14 k-mesh) on 4 vCPUs (AMD EPYC).", "Our DFT code, HSE06 single point (3 atoms, 6×6×6 k-mesh): 10 s on 16 vCPUs (AMD EPYC).", "Our DFT code, HSE06 single point with band energies, 3 runs (3 atoms, 6×6×6 k-mesh, bands at 2 k-points): 25 to 27 s each on 16 vCPUs (AMD EPYC), summing to 77 s.", "Our DFT code, r²SCAN single point with band energies (3 atoms, 6×6×6 k-mesh, bands at 4 k-points): 7 s on 4 vCPUs (AMD EPYC).", "Our DFT code, r²SCAN DFPT permittivity and Born charges with their ground state (3 atoms, 5×5×5 k-mesh): 34 s on 4 vCPUs (AMD EPYC).", "Our DFT code, r²SCAN DFPT Γ-point phonons with their ground state (3 atoms, 5×5×5 k-mesh): 57 s on 4 vCPUs (AMD EPYC).", "pydefect, finite-size charge corrections, 11 runs: 1 to 2 s each on 4 vCPUs (AMD EPYC), summing to 21 s.", "Its runs, timed or not, include those on the perfect crystal, and any on an element, but not those behind its hull of competing phases."]}}